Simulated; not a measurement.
{"formula": "BaMg(CO3)2", "space_group": "R-3m", "property": "surface energy and band edges", "of": {"face": "(0 0 0 1)", "termination": "half a plane of Ba, with CO3 at 1.51 Å beneath it as cut"}, "method": {"name": "r²SCAN on a slab, with HSE06 for the band edges that are marked so", "program": "dft", "known_error": "In our tests on ten faces, ionisation energies were on average 0.4 eV off in HSE06 and 0.8 in r²SCAN, and up to 1.1 and 1.7 too low (MgO), and seven faces' affinities 0.3 and 0.4 eV off on average, and up to 0.9 and 1.2; the surface energy is untested."}, "notes": ["The cut leaves half of one plane on each side, and a face that ends in a whole plane can have very different values.", "The cut breaks 27.3 Ba–O (2.94 Å) bonds per nm², for the two new faces together.", "The slab is bare and stoichiometric. A learned potential (PET-OMat) chose its cut and starting positions, from which r²SCAN relaxed it, with its middle held. A reconstruction may have been missed.", "The remaining notes are on the crystal's structure and ground state.", "The gap in r²SCAN is typically 20 to 30% too narrow, by our tests."], "caution": "Some of these results are doubtful; see the notes after them.", "structure": {"cell": {"a": 5.034, "c": 16.578}, "sites": [["Ba", "3a", 0, 0, 0], ["Mg", "3b", 0, 0, 0.5], ["C", "6c", 0, 0, 0.2404], ["O", "18h", 0.1471, 0.8529, 0.2426]], "relaxed_in": "r²SCAN", "starting_structure": "a calculated one from the Materials Project", "slab": {"atoms": 80, "thickness_A": 22.1, "surface_cell": {"a": 5.03, "b": 8.72, "gamma": 90.0}}}, "values": {"surface_energy_J_per_m2": 0.74, "ionisation_energy_eV": 3.69, "electron_affinity_eV": -1.06, "ionisation_energy_hse06_eV": 4.57, "electron_affinity_hse06_eV": -1.47, "tensile_surface_stress_averaged_over_directions_N_per_m": -0.9, "outer_atoms_move_out_from_slab_middle_A": {"Ba": -0.54}}, "ground_state": {"method": "r²SCAN", "program": "dft", "energy_above_hull_meV_per_atom": 2, "magnetic_order": "none"}, "notes_on_the_results": {"notes": ["Relaxed in a learned potential, the crystal itself gains a little by distorting, which may have lowered this surface energy by up to 0.04 J/m².", "The slab's lowest empty level lies 1.4 eV below the crystal's conduction band. It isn't counted as a state of the face, since it is bound by under 0.7 eV, if at all, and so probably spreads into the vacuum."]}, "run_times": {"this_property": ["The learned potential PET-OMat, first guess at the structure, which DFT may not use (10 atoms): 9 s on 4 vCPUs (AMD EPYC).", "The learned potential PET-OMat, screening and relaxations of candidate slabs, 3 runs (at most 128 atoms): from 2.2 min (1 face) to 12 min (12 faces) on 16 vCPUs (AMD EPYC), summing to 17 min.", "r²SCAN relaxation in a fixed cell, 6 runs (cell with vacuum): from 14 s (30 atoms, 12 k-points, 5 steps) to 37 s (60 atoms, 8 k-points, 7 steps) on 16 vCPUs (AMD EPYC), summing to 2.6 min.", "r²SCAN single point, 6 runs (cell with vacuum): from 10 s (60 atoms, 6 k-points) to 28 s (80 atoms, 12 k-points) on 16 vCPUs (AMD EPYC), summing to 1.9 min.", "r²SCAN single point, 6 runs: from 5 s (10 atoms, 96 k-points) to 21 s (30 atoms, 16 k-points, cell with vacuum) on 4 vCPUs (AMD EPYC), summing to 68 s.", "r²SCAN single point with band energies, 3 runs (bands at 22 k-points, cell with vacuum): from 49 s (50 atoms, 16 k-points) to 56 s (60 atoms, 12 k-points) on 16 vCPUs (AMD EPYC), summing to 2.7 min.", "r²SCAN single point with band energies, 2 runs (10 atoms, bands at 1 k-point): 3 s (50 k-points) and 3 s (4×4×4 k-mesh) on 4 vCPUs (AMD EPYC).", "HSE06 single point (10 atoms, 50 k-points): 7 s on 16 vCPUs (AMD EPYC).", "HSE06 single point, 3 runs (6 k-points, cell with vacuum): from 3.2 min (30 atoms) to 9.2 min (60 atoms) on 16 vCPUs (AMD EPYC), summing to 16 min.", "Together these used 11 vCPU-hours.", "These runs were for 3 cuts of its faces together."]}}